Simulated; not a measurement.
{"formula": "NiCO3", "space_group": "R-3c", "property": "the elastic constants, and the bulk, shear and Young's moduli", "method": {"name": "small strains, starting from the crystal as relaxed in MS2", "program": "VASP 6.6.1", "run_in": "MS2", "as_run": ["VASP strained the relaxed crystal, in MS2."], "by_quantity": ["bulk modulus: MS2, Hill's mean"], "in_general": "The cell is strained slightly along each independent direction, its atoms are relaxed, and the elastic constants are read from the stresses, in the ground state's own method and magnetic order. The moduli are Hill's means for a dense polycrystal at 0 K. They say how a perfect crystal gives at first, and nothing of when it yields or breaks. Our DFT code, VASP or ABINIT gives the forces and stresses, and our own scripts fit the constants to them. Outside our DFT code they also relax the atoms, and they correct VASP's stress for its cutoff."}, "notes": ["VASP strained the relaxed crystal, in MS2."], "values": {"bulk_modulus_in_GPa": 144, "shear_modulus_in_GPa": 76, "Young's_modulus_in_GPa": 195}, "structure": {"cell": {"a": 4.592, "c": 14.654}, "sites": [["Ni", "6b", 0, 0, 0], ["C", "6a", 0, 0, 0.25], ["O", "18e", 0.2799, 0, 0.25]], "relaxed_in": "MS2", "starting_structure": "a measured one from the Crystallography Open Database"}, "notes_on_the_results": {"notes": ["Elastic constants in GPa (atoms relaxed under strains of about 1%, x along a and y in the plane of a and b): C₁₁ = 309, C₁₂ = 104, C₁₃ = 88.3, C₃₃ = 172, C₄₄ = 66.7, C₁₄ = 23.0.", "A polycrystal, by Hill's mean: bulk modulus 144 GPa, shear modulus 76.5 GPa, Young's modulus 195 GPa, Poisson's ratio 0.27."]}, "run_times": {"this_calculation": ["The learned potential PET-OMat, finite-difference Hessian to precondition DFT's relaxation, 5 runs (10 atoms): 9 to 12 s each on 4 vCPUs (AMD EPYC), summing to 51 s.", "VASP, MS2 relaxation in a fixed cell for the elastic constants, 5 runs (10 atoms, 200 k-points, spin-polarised): from 5.3 min (2 steps) to 13 min (4 steps) on 16 vCPUs, summing to 43 min.", "Together these used 12 vCPU-hours."]}}